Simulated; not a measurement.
{"formula": "FeSnSbO6", "space_group": "P4_2nm", "property": "magnetic ground state among collinear orders", "method": {"name": "r²SCAN+U (U = 2.5 eV on Fe)", "program": "dft", "known_error": "On oxides and halides with a U in our tests, it told rightly whether a magnet has a net moment or is an antiferromagnet in 158 of 184, missed measured ordered moments by 0.3 μB on average, and gave an order to 10 of 11 that really have none."}, "notes": ["The moments are spins alone, and a site's is that within a sphere whose radius is about 0.4 of its atom's shortest bond.", "A label such as O1 counts that element's sites, in the structure's order.", "The values with spin–orbit coupling rest on a further run, with no atom moved and the spins started along c. All the others leave it out.", "In our tests on oxides, the gap in r²SCAN with a U missed measured ones by 0.5 eV on average, and was about as often too wide as too narrow."], "caution": "Some of these results are doubtful; see the notes after them.", "values": {"magnetic_order": "antiferromagnetic", "kind_of_order_is_decided_in_this_method": true, "net_moment_μB_per_formula_unit": 0.0, "site_moments_μB": {"Fe": [4.06, -4.06], "O1": [0.08, -0.08], "O2": [0.08, -0.08], "O3": [0.07, -0.07]}, "with_spin_orbit": {"sizes_of_spin_moments_μB": {"Fe": 4.05}}, "without_it_on_the_same_k_points": {"sizes_of_spin_moments_μB": {"Fe": 4.06}}, "list_of_orders": [{"order": "the ground state's order (spins opposed in half of the Fe–Fe pairs at 4.69 Å and half at 5.74 Å)", "energy_meV_per_magnetic_atom": -14.7}, {"order": "spins opposed in none of the Fe–Fe pairs at 4.69 Å and all at 5.74 Å", "energy_meV_per_magnetic_atom": -6.3}, {"order": "spins opposed in all of the Fe–Fe pairs at 4.69 Å and half at 5.74 Å", "energy_meV_per_magnetic_atom": -4.9}, {"order": "spins opposed in none of the Fe–Fe pairs at 4.69 Å and half at 5.74 Å", "energy_meV_per_magnetic_atom": -3.3}, {"order": "parallel spins", "energy_meV_per_magnetic_atom": 0}]}, "structure": {"cell": {"a": 4.686, "c": 9.366}, "sites": [["Fe", "2a", 0, 0, 0], ["Sn", "2a", 0, 0, 0.3321], ["Sb", "2a", 0, 0, 0.666], ["O", "4c", 0.19, 0.19, 0.8298], ["O", "4c", 0.1994, 0.1994, 0.164], ["O", "4c", 0.195, 0.195, 0.5045]], "relaxed_in": "r²SCAN+U (U = 2.5 eV on Fe)", "starting_structure": "a guess, made by putting other elements into another crystal's structure, and relaxing or resizing it with learned potentials"}, "ground_state": {"method": "r²SCAN+U", "program": "dft", "energy_above_hull_meV_per_atom": 0}, "notes_on_the_results": {"notes": ["By their coarse meshes of k-points, the list's energies can be several meV off.", "Spins are opposed in half of the Fe–Fe pairs at 4.69 Å and in half at 5.74 Å. The spins form (100) layers 2.3 Å apart, two up and two down.", "This is the lowest state found from eight collinear starts. The list's distances and energies, per Fe, are from rougher runs with fewer k-points, on the structure relaxed from parallel spins. With the full k-points, and relaxed only where that promised a gain, this state lies 14.7 meV per Fe below parallel spins. The list leaves out the state without moments, which lies at +2628."]}}